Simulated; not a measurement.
{"formula": "Bi4Se3", "space_group": "R-3m", "property": "thermal expansion", "method": {"name": "the quasi-harmonic approximation to first order (Grüneisen's relation), by finite displacements in r²SCAN+rVV10", "program": "The DFT code for the forces and stresses, with our own scripts for the phonons and their sums", "known_error": "In our test of r²SCAN+rVV10 on four simple layered crystals whose results were settled, none of them a halide, a metal or a magnet, the mean coefficient was up to 15% from the measured one, and an axis's up to a third."}, "notes": ["Wavevectors q are in the reciprocal axes of the conventional cell.", "The vibrations are calculated without spin–orbit coupling, which can shift them with such heavy atoms."], "caution": "The crystal's structure or ground state is in some doubt; see the notes after the results.", "structure": {"cell": {"a": 4.269, "c": 40.779}, "sites": [["Bi", "6c", 0, 0, 0.1456], ["Bi", "6c", 0, 0, 0.2879], ["Se", "3a", 0, 0, 0], ["Se", "6c", 0, 0, 0.4156]], "relaxed_in": "r²SCAN+rVV10", "starting_structure": "a measured one from the Crystallography Open Database"}, "values": {"mean_linear_expansion_at_300_K_1e-6_per_K": null}, "ground_state": {"method": "r²SCAN+rVV10", "program": "dft", "energy_above_hull_meV_per_atom": 5, "magnetic_order": "none"}, "notes_on_the_results": {"notes": ["The expansion isn't settled, since its modes vary too much over the zone: a set of wavevectors and a finer one give mean linear coefficients of 16.4 and 14.7 × 10⁻⁶/K, and differ by up to 8.3 along an axis. The numbers that follow may be far off, and aren't counted as results. The phonons are frozen waves at the 8 distinct wavevectors of a superlattice 22.0 Å across, in supercells of up to 49 atoms, with the crystal pulled and pushed by up to 0.8%. The modes that bend and part the layers lie in a small part of the zone, so our own scripts interpolate the force constants to a dense mesh, leaving out the long-range field of any polar mode. A superlattice 16.8 Å across was passed over, since its interpolated modes dip too low. As a check, a set that samples the zone more coarsely (the 2 distinct wavevectors of a superlattice 8.5 Å across, in supercells of up to 14 atoms) gives a mean coefficient of 16.4 × 10⁻⁶/K and a mean Grüneisen parameter of 1.25, both at 300 K. Along an axis the two sets' coefficients differ by up to 8.3 × 10⁻⁶/K.", "At 300 K the mean linear coefficient is 14.7 × 10⁻⁶/K: 10.4 across c and 23.4 along c. The mean coefficient is 13.3 at 100 K, 14.5 at 200 K, 14.8 at 400 K, 14.9 at 500 K and 14.9 at 700 K. By 1000 K its length along an axis has changed by over 1.7%, beyond which this first-order theory isn't trusted. At face value, and if the crystal stays solid, it gives 15.0 at 1000 K, 15.0 at 1300 K and an average of 14.9 from 300 to 1000 K, which isn't counted as a result. The modes and the stiffness are kept as at 0 K, so above 300 K a real crystal's coefficient usually rises further than these do.", "At 300 K the coefficient is the mean Grüneisen parameter, 1.12, times the heat capacity, 1.33 J/(K cm³), over three times the bulk modulus, 33.7 GPa by Reuss's bound, all at the volume that zero-point motion gives at 0 K. The first two multiply to the thermal pressure coefficient, by which the pressure rises at fixed volume: 1.48 MPa/K. The full quasi-harmonic approximation, which lets the crystal soften as it swells, gives 17.1 × 10⁻⁶/K, which is no surer. Here the full approximation takes each frequency as a straight line in the strain. In our test on seven cubic crystals, a fifth to a third of its rise over the first-order value came from that simplification.", "The lowest third of the modes, at 42 cm⁻¹ on average and with 89% of their kinetic energy on Bi, have a Grüneisen parameter of 1.49, and add 6.6 × 10⁻⁶/K to the mean coefficient. For the middle third (94 cm⁻¹, 52% on Bi) those are 1.29 and 5.6, and for the highest (135 cm⁻¹, 69% on Se) 0.56 and 2.4. In the coarser set of wavevectors the parameters differ from these by up to 0.62, and the frequencies by up to 5%. Modes with a negative Grüneisen parameter cancel under 1% of what the rest adds. In the coarser set that share is 0%.", "If the cell were held, the thermal pressure would grow by 1.73 across c and 1.39 along c, in MPa/K. The compliances that turn that into strain, at the volume of 0 K, are S₁₁ + S₁₂ = 14.4, S₁₃ = −10.5 and S₃₃ = 42.8 per TPa.", "Zero-point motion changes the static crystal's volume by +0.24%, and warming to 300 K by a further +1.12%, which makes 31.07 Å³ per atom. That takes the bulk modulus from the static crystal's 34.2 GPa to 30.2. The heat capacity at 300 K is 24.6 J/(K·mol of atoms) at constant volume, and 24.9 at constant pressure. Of each, 0.1 is the electrons'.", "The calculated modes' frequencies follow, in cm⁻¹ at the volume of 0 K, with each one's Grüneisen parameter under an even pressure in brackets. At Γ: 2 × 24 (5.52), 35 (6.64), 2 × 40 (1.74), 67 (1.33), 2 × 82 (2.99), 2 × 109 (0.39), 2 × 125 (0.69), 130 (0.24), 2 × 134 (0.63), 142 (0.34), 154 (0.48), 166 (0.31). At q = (1/7, 0, 1): 16 (1.80), 18 (−0.50), 22 (1.91), 29 (3.58), 37 (2.81), 42 (1.69), 42 (3.19), 52 (1.71), 65 (1.33), 83 (2.88), 98 (1.76), 111 (0.36), 113 (0.42), 115 (0.84), 121 (0.83), 128 (0.27), 132 (0.66), 134 (0.50), 148 (0.39), 153 (0.50), 161 (0.35). At q = (0, 2/7, 1): 26 (3.67), 30 (0.81), 38 (1.44), 38 (1.40), 46 (0.47), 47 (1.30), 54 (1.83), 68 (0.98), 74 (0.87), 84 (2.89), 88 (2.43), 109 (1.31), 111 (0.41), 116 (0.50), 118 (0.94), 125 (0.27), 129 (0.71), 139 (0.49), 142 (0.56), 149 (0.52), 155 (0.34). At q = (3/7, 0, 0): 34 (1.38), 35 (1.76), 44 (1.04), 45 (1.30), 50 (1.20), 53 (0.95), 53 (1.05), 70 (1.73), 85 (2.76), 87 (1.56), 87 (0.72), 111 (1.16), 111 (0.71), 113 (0.79), 117 (0.60), 126 (0.37), 128 (0.73), 129 (0.69), 135 (0.69), 147 (0.52), 152 (0.40). At q = (1/7, 1/7, 0): 24 (3.23), 29 (0.77), 38 (2.08), 38 (−0.13), 39 (1.49), 45 (1.57), 55 (1.75), 59 (1.64), 69 (0.77), 84 (2.87), 95 (1.78), 101 (1.58), 110 (0.39), 116 (0.41), 124 (0.35), 125 (0.82), 127 (0.77), 144 (0.38), 145 (0.37), 149 (0.54), 152 (0.43). At q = (2/7, 1/7, 1): 31 (3.11), 39 (0.23), 44 (1.05), 46 (1.24), 49 (0.98), 52 (1.01), 56 (1.29), 69 (1.22), 81 (0.73), 85 (2.07), 89 (2.42), 104 (1.50), 112 (0.50), 117 (0.50), 118 (0.82), 123 (0.36), 125 (0.82), 136 (0.64), 139 (0.57), 144 (0.53), 149 (0.41). At q = (1/7, 3/7, 1): 38 (1.97), 39 (0.87), 45 (1.09), 49 (0.97), 52 (0.95), 56 (1.16), 57 (0.60), 71 (2.08), 81 (1.88), 86 (0.68), 93 (1.90), 102 (1.55), 113 (0.48), 117 (0.54), 121 (0.81), 123 (0.39), 127 (0.73), 129 (0.70), 134 (0.66), 144 (0.49), 145 (0.51). At q = (2/7, 2/7, 0): 37 (2.33), 43 (1.52), 48 (0.81), 48 (0.34), 52 (0.72), 57 (1.45), 70 (0.75), 71 (0.82), 80 (1.95), 87 (1.07), 88 (2.12), 103 (1.37), 113 (0.57), 117 (0.48), 119 (0.42), 122 (0.87), 128 (0.65), 135 (0.74), 135 (0.59), 137 (0.63), 140 (0.54).", "In DFT the crystal has no imaginary mode at the wavevectors that were calculated for these numbers, at the volume that it has at rest. The electrons are smeared by 0.25 eV, which can hide an instability that comes from states near the Fermi level. The crystal is stable throughout the zone in the learned potentials PET-OMAD, PET-MAD and PET-OMat, on structures that the potentials relaxed and DFT didn't. In a metal the axes are much less sure than their mean. Left out are defects, melting and other changes of phase, and any anharmonicity beyond the modes' shift with strain.", "A separate calculation of its harmonic spectrum, by frozen waves, found no imaginary mode at its own wavevectors.", "The remaining notes are on the crystal's structure and ground state.", "The ground state's bands, in r²SCAN+rVV10, touch or overlap only slightly, and that functional can close a real gap."]}, "run_times": {"this_property": ["The learned potential PET-OMAD, relaxation, and quasi-harmonic phonons in supercells (7-atom unit cell): 2.2 min on 4 vCPUs (AMD EPYC).", "The learned potential PET-MAD, relaxation, and quasi-harmonic phonons in supercells (7-atom unit cell): 2.7 min on 4 vCPUs (AMD EPYC).", "The learned potential PET-OMat, relaxation, and quasi-harmonic phonons in supercells (7-atom unit cell): 2.2 min on 4 vCPUs (AMD EPYC).", "r²SCAN+rVV10 single point, 48 runs (7 atoms): from 16 s (432 k-points) to 44 s (128 k-points) on 4 vCPUs (AMD EPYC), summing to 23 min.", "r²SCAN+rVV10 single point, 316 runs: from 13 s (14 atoms, 64 k-points) to 5.2 min (49 atoms, 3×3×3 k-mesh) on 16 vCPUs, summing to 9.5 h.", "Together these used 154 vCPU-hours."]}}